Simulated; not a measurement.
{"material": "Sr(111) on WB(112) (α-MoB structure)", "family": "metal films on borides", "design": {"metal": "Sr(111)", "substrate": "WB(112)"}, "interface": "Sr(111) on WB(112) (α-MoB structure)", "metal_structure": "fcc", "model": "A clean film on a clean face, at 0 K. It is strained to a common cell with at least six of its atoms to a layer, and never to a smaller one or a multiple of that, even where the two lattices match, so it usually meets the face at many different sites. The work of adhesion is the work to part them, or twice the metal's surface energy if that is less. The contact angle follows from it by the Young–Dupré equation.", "method": "r²SCAN+rVV10 with PAW at 450 eV, in the DFT code. The learned potential PET-MAD searched for the face's reconstruction and the film's placing, and DFT relaxed the lowest that it found, with the ceramic's lower half held and the film's outer layers rigid. There is no dipole correction. Each material's crystal and surface energy, and an insulator's band edges, were calculated once beforehand, and aren't among this design's timed runs.", "check_against_measurements": {"summary": "The work of adhesion was compared with published wetting, mostly read at second hand (Samsonov 1973, Passerone 2006 and 2007, and others). Nearly all is of liquid drops, whose works were divided by 0.78, the median ratio of the liquids' measured tensions to the calculated surface energies. On 18 pairs, changes were 1.21 J/m² off, against 1.36 for predicting none. All 18 were calculated to wet fully, though 13 were measured at over 90°, perhaps on oxidised faces. Each value is then twice the metal's surface energy, whatever the substrate. With one disputed pair, Cu on TiB₂, the method is no better than predicting no change. The height is unchecked. Those pairs are all on TiB₂, ZrB₂ and HfB₂, so the other borides are unchecked, as are films of Sb, Bi and compounds.", "properties": {"work of adhesion": {"bar": "missed, with an error in a change of 1.21 J/m² where at most 0.45 was allowed, and 55% of signs right where 80% were needed", "least_change_taken_as_resolved": "1.3 J/m²"}}}, "caution": "Some of these results are doubtful; see the notes after them.", "work_of_adhesion_J_per_m2": 0.86, "work_to_part_J_per_m2": 2.14, "work_to_part_before_sides_relax_J_per_m2": 2.33, "work_to_part_by_PET_MAD_J_per_m2": 1.84, "given_back_as_sides_relax_J_per_m2": {"film": 0.08, "ceramic": 0.11}, "contact_angle_degrees": 0, "metal_surface_energy_J_per_m2": 0.43, "ceramic_surface_energy_mean_of_both_faces_J_per_m2": 2.81, "first_layer_above_highest_ceramic_atom_angstrom": 2.35, "first_layer_to_nearest_ceramic_atom": {"Sr–B": {"least_angstrom": 2.68, "mean_angstrom": 2.82, "film_atoms": 7, "film_atoms_near_the_least": 7, "near_means_within_angstrom": 0.35}, "Sr–W": {"least_angstrom": 3.15, "mean_angstrom": 3.37, "film_atoms": 7, "film_atoms_near_the_least": 6, "near_means_within_angstrom": 0.35}}, "in_the_top_angstrom_of_a_cell_of_the_bare_face": "4 B and 4 W", "area_angstrom2": 115.5, "film_principal_strains": [0.0629, -0.0253], "angle_as_laid_between_film_shortest_in_plane_bond_and_face_shortest_repeat_degrees": 0.0, "k_mesh": [6, 1, 1], "crystals": ["WB is indexed in I41/amd, with a = 3.124 Å, c = 16.869 Å, as DFT relaxed it. It started from the Crystallography Open Database's entry 9008954, which PET-MAD relaxed first."], "structure_relaxed_by_PET_MAD": {"cell_angstrom": [[4.417, 0.0, 0.0], [0.0, 26.156, 0.0], [0.0, 0.0, 31.266]], "elements": ["B", "B", "B", "B", "B", "B", "W", "W", "W", "W", "W", "W", "W", "W", "W", "W", "W", "W", "B", "B", "B", "B", "B", "B", "B", "B", "B", "B", "B", "B", "W", "W", "W", "W", "W", "W", "W", "W", "W", "W", "W", "W", "B", "B", "B", "B", "B", "B", "B", "B", "B", "B", "B", "B", "W", "W", "W", "W", "W", "W", "W", "W", "W", "W", "W", "W", "B", "B", "B", "B", "B", "B", "B", "B", "B", "B", "B", "B", "W", "W", "W", "W", "W", "W", "W", "W", "W", "W", "W", "W", "B", "B", "B", "B", "B", "B", "Sr", "Sr", "Sr", "Sr", "Sr", "Sr", "Sr", "Sr", "Sr", "Sr", "Sr", "Sr", "Sr", "Sr", "Sr", "Sr", "Sr", "Sr", "Sr", "Sr", "Sr", "Sr", "Sr", "Sr", "Sr", "Sr", "Sr", "Sr"], "positions_angstrom": [[3.302, 6.413, 5.5], [3.302, 15.132, 5.5], [3.302, 23.851, 5.5], [0.013, 2.053, 5.5], [0.013, 10.772, 5.5], [0.013, 19.491, 5.5], [2.204, 2.634, 5.838], [2.204, 11.353, 5.838], [2.204, 20.072, 5.838], [1.11, 6.994, 5.838], [1.11, 15.713, 5.838], [1.11, 24.432, 5.838], [3.298, 0.02, 6.148], [3.298, 8.739, 6.148], [3.298, 17.458, 6.148], [0.016, 4.379, 6.148], [0.016, 13.098, 6.148], [0.016, 21.817, 6.148], [2.252, 5.002, 5.744], [2.252, 13.721, 5.744], [2.252, 22.44, 5.744], [1.062, 0.642, 5.743], [1.062, 9.361, 5.743], [1.062, 18.08, 5.743], [1.091, 5.796, 7.663], [1.091, 14.515, 7.663], [1.091, 23.234, 7.663], [2.222, 1.437, 7.663], [2.222, 10.156, 7.663], [2.222, 18.874, 7.663], [0.025, 2.096, 7.854], [0.025, 10.815, 7.854], [0.025, 19.534, 7.854], [3.288, 6.456, 7.854], [3.288, 15.174, 7.854], [3.288, 23.893, 7.854], [1.104, 8.185, 8.246], [1.104, 16.904, 8.246], [1.104, 25.623, 8.246], [2.209, 3.826, 8.246], [2.209, 12.545, 8.246], [2.209, 21.264, 8.246], [0.0, 4.491, 8.42], [0.0, 13.21, 8.42], [0.0, 21.928, 8.42], [3.313, 0.132, 8.42], [3.313, 8.85, 8.42], [3.313, 17.569, 8.42], [3.295, 5.243, 9.824], [3.302, 13.963, 9.806], [3.294, 22.684, 9.815], [0.019, 0.888, 9.822], [0.006, 9.595, 9.803], [0.019, 18.326, 9.811], [2.233, 1.565, 9.967], [2.222, 10.29, 9.964], [2.233, 19.004, 9.964], [1.082, 5.921, 9.972], [1.094, 14.642, 9.962], [1.083, 23.362, 9.966], [3.28, 7.637, 10.381], [3.294, 16.369, 10.373], [3.291, 25.085, 10.37], [0.024, 3.284, 10.37], [0.022, 12.008, 10.39], [0.021, 20.727, 10.375], [2.211, 3.964, 10.559], [2.21, 12.688, 10.579], [2.206, 21.401, 10.559], [1.093, 8.31, 10.547], [1.108, 17.041, 10.553], [1.107, 25.765, 10.563], [1.058, 4.739, 12.351], [1.08, 13.444, 12.169], [1.051, 22.158, 12.235], [2.259, 0.359, 12.257], [2.24, 9.104, 12.373], [2.265, 17.818, 12.252], [0.039, 1.022, 12.074], [0.026, 9.743, 12.01], [0.042, 18.466, 12.046], [3.276, 5.381, 12.072], [3.312, 14.125, 12.034], [3.277, 22.82, 12.055], [1.056, 7.118, 12.424], [1.087, 15.85, 12.394], [1.08, 24.53, 12.398], [2.239, 2.734, 12.407], [2.239, 11.461, 12.428], [2.232, 20.186, 12.401], [0.021, 3.339, 12.633], [0.041, 12.077, 12.766], [0.019, 20.763, 12.707], [3.283, 7.718, 12.725], [3.288, 16.418, 12.728], [3.296, 25.121, 12.66], [7.071, 6.819, 15.322], [4.757, 3.462, 15.243], [2.6, 26.059, 15.076], [6.003, 13.788, 14.91], [4.403, 10.248, 15.089], [5.221, 22.079, 15.026], [2.699, 18.007, 15.02], [4.59, 8.132, 18.864], [7.024, 4.422, 18.868], [5.05, 26.883, 18.819], [3.948, 15.6, 18.613], [6.476, 11.839, 18.76], [3.127, 23.163, 18.766], [5.593, 19.42, 18.742], [6.782, 9.344, 22.264], [4.889, 5.608, 22.264], [2.996, 1.871, 22.264], [6.151, 16.818, 22.264], [4.258, 13.081, 22.264], [5.52, 24.291, 22.264], [3.627, 20.554, 22.264], [6.993, 6.853, 25.766], [5.1, 3.117, 25.766], [3.206, 25.536, 25.766], [6.362, 14.327, 25.766], [4.468, 10.59, 25.766], [5.731, 21.8, 25.766], [3.837, 18.063, 25.766]]}, "structure_relaxed_by_DFT": {"cell_angstrom": [[4.417, 0.0, 0.0], [0.0, 26.156, 0.0], [0.0, 0.0, 31.266]], "elements": ["B", "B", "B", "B", "B", "B", "W", "W", "W", "W", "W", "W", "W", "W", "W", "W", "W", "W", "B", "B", "B", "B", "B", "B", "B", "B", "B", "B", "B", "B", "W", "W", "W", "W", "W", "W", "W", "W", "W", "W", "W", "W", "B", "B", "B", "B", "B", "B", "B", "B", "B", "B", "B", "B", "W", "W", "W", "W", "W", "W", "W", "W", "W", "W", "W", "W", "B", "B", "B", "B", "B", "B", "B", "B", "B", "B", "B", "B", "W", "W", "W", "W", "W", "W", "W", "W", "W", "W", "W", "W", "B", "B", "B", "B", "B", "B", "Sr", "Sr", "Sr", "Sr", "Sr", "Sr", "Sr", "Sr", "Sr", "Sr", "Sr", "Sr", "Sr", "Sr", "Sr", "Sr", "Sr", "Sr", "Sr", "Sr", "Sr", "Sr", "Sr", "Sr", "Sr", "Sr", "Sr", "Sr"], "positions_angstrom": [[3.302, 6.413, 5.5], [3.302, 15.132, 5.5], [3.302, 23.851, 5.5], [0.013, 2.053, 5.5], [0.013, 10.772, 5.5], [0.013, 19.491, 5.5], [2.204, 2.634, 5.838], [2.204, 11.353, 5.838], [2.204, 20.072, 5.838], [1.11, 6.994, 5.838], [1.11, 15.713, 5.838], [1.11, 24.432, 5.838], [3.298, 0.02, 6.148], [3.298, 8.739, 6.148], [3.298, 17.458, 6.148], [0.016, 4.379, 6.148], [0.016, 13.098, 6.148], [0.016, 21.817, 6.148], [2.252, 5.002, 5.744], [2.252, 13.721, 5.744], [2.252, 22.44, 5.744], [1.062, 0.642, 5.743], [1.062, 9.361, 5.743], [1.062, 18.08, 5.743], [1.091, 5.796, 7.663], [1.091, 14.515, 7.663], [1.091, 23.234, 7.663], [2.222, 1.437, 7.663], [2.222, 10.156, 7.663], [2.222, 18.874, 7.663], [0.025, 2.096, 7.854], [0.025, 10.815, 7.854], [0.025, 19.534, 7.854], [3.288, 6.456, 7.854], [3.288, 15.174, 7.854], [3.288, 23.893, 7.854], [1.104, 8.185, 8.246], [1.104, 16.904, 8.246], [1.104, 25.623, 8.246], [2.209, 3.826, 8.246], [2.209, 12.545, 8.246], [2.209, 21.264, 8.246], [0.0, 4.491, 8.42], [0.0, 13.21, 8.42], [0.0, 21.928, 8.42], [3.313, 0.132, 8.42], [3.313, 8.85, 8.42], [3.313, 17.569, 8.42], [3.29, 5.245, 9.848], [3.302, 13.958, 9.814], [3.29, 22.686, 9.822], [0.026, 0.892, 9.836], [0.01, 9.601, 9.83], [0.022, 18.324, 9.816], [2.241, 1.562, 9.962], [2.225, 10.286, 9.946], [2.237, 19.0, 9.958], [1.075, 5.92, 9.948], [1.09, 14.636, 9.953], [1.075, 23.359, 9.962], [3.273, 7.633, 10.356], [3.296, 16.362, 10.355], [3.289, 25.084, 10.35], [0.035, 3.28, 10.346], [0.026, 11.998, 10.383], [0.019, 20.723, 10.352], [2.213, 3.937, 10.532], [2.208, 12.661, 10.569], [2.198, 21.384, 10.551], [1.095, 8.28, 10.516], [1.115, 17.018, 10.542], [1.112, 25.75, 10.553], [1.068, 4.747, 12.51], [1.104, 13.407, 12.149], [1.07, 22.111, 12.189], [2.244, 0.325, 12.226], [2.228, 9.118, 12.617], [2.248, 17.767, 12.202], [0.017, 1.005, 12.08], [0.01, 9.706, 12.029], [0.024, 18.439, 12.047], [3.29, 5.353, 12.085], [3.327, 14.101, 12.039], [3.294, 22.793, 12.059], [1.081, 7.116, 12.422], [1.098, 15.828, 12.392], [1.102, 24.509, 12.397], [2.21, 2.742, 12.424], [2.232, 11.434, 12.452], [2.212, 20.158, 12.4], [0.012, 3.328, 12.621], [0.045, 12.062, 12.751], [0.009, 20.73, 12.68], [3.279, 7.701, 12.686], [3.298, 16.379, 12.701], [3.311, 25.091, 12.648], [7.108, 6.722, 15.297], [4.748, 3.343, 15.282], [2.554, 26.046, 15.077], [5.806, 13.824, 14.953], [4.434, 10.257, 15.128], [5.245, 22.072, 15.004], [2.716, 17.929, 15.003], [4.675, 8.048, 18.791], [7.018, 4.348, 18.846], [5.045, 26.832, 18.793], [3.917, 15.603, 18.635], [6.604, 11.786, 18.679], [3.145, 23.147, 18.722], [5.616, 19.419, 18.726], [6.802, 9.357, 22.244], [4.908, 5.62, 22.244], [3.015, 1.884, 22.244], [6.171, 16.83, 22.244], [4.277, 13.094, 22.244], [5.54, 24.304, 22.244], [3.646, 20.567, 22.244], [7.012, 6.866, 25.746], [5.119, 3.13, 25.746], [3.226, 25.549, 25.746], [6.381, 14.339, 25.746], [4.488, 10.603, 25.746], [5.75, 21.813, 25.746], [3.857, 18.076, 25.746]]}, "work_of_adhesion_is_capped": "The calculated work to part is larger than the metal's own work of cohesion, so the work of adhesion is the latter. The work to part is the interface's, and a margin of under about 0.1 J/m² doesn't settle which would break first.", "notes_on_the_results": {"warnings": ["The first layer's atoms have moved sideways against one another by 0.5 Å in rms, so that layer has turned or rearranged under the rest of the film, and the results are for that structure. In PET-MAD this placing takes 1.84 J/m² to part, against a median of 1.83 for all 16."]}, "run_times": ["search of a film's placings with PET-MAD (124 atoms): 105 s on 16 vCPUs (Intel Xeon).", "r²SCAN+rVV10 relaxation of a slab, 5 runs (28 to 124 atoms): 46 to 1,098 s each on 16 vCPUs (AMD EPYC, Intel Xeon)."]}